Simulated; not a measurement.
{"formula": "Cs2ReBr5Cl", "space_group": "I4mm", "property": "relaxed structure and formation energy", "method": {"name": "r²SCAN+rVV10", "program": "dft"}, "notes": ["A learned potential took the relaxation's first steps, and DFT finished it. No distortion of lower symmetry was looked for, except any that an order of spins or orbitals brings, so the crystal may be unstable against one.", "The values with spin–orbit coupling rest on a further run, with no atom moved and the spins started along c. All the others leave it out.", "The hull is built from a list of measured and predicted phases of these elements, in the same method. Most of those were relaxed by a learned potential and then loosely by DFT, which in a few left the potential's cell as it was.", "In our tests the cohesive energies of 22 transition metals missed by 0.4 eV per atom on average, and a compound carries its elements' errors in proportion.", "A label such as Br1 counts that element's sites, in the structure's order.", "The formation energy is relative to bcc Cs, hcp Re, solid Br₂ and Cl₂ molecules.", "Our list of phases has no other structure of this formula, so none was compared.", "Its gap is called direct or indirect in the zone of the magnetic cell, which is twice as large as the crystal's primitive cell and folds its bands.", "Without a U, the gap in r²SCAN+rVV10 of a compound with moments on an open d shell can be several times too narrow.", "With spin–orbit coupling a gap in r²SCAN+rVV10 is usually too narrow, so it needn't be nearer the real one than the gap without.", "The magnetic orders were compared without spin–orbit coupling, which is strong on Re, and can change which is lowest.", "r²SCAN+rVV10 can choose the wrong magnetic order, or give one to a crystal that really has none."], "structure": {"cell": {"a": 7.463, "c": 10.616}, "sites": [["Cs", "4b", 0, 0.5, 0], ["Re", "2a", 0, 0, 0.2508], ["Br", "2a", 0, 0, 0.0131], ["Br", "8c", 0.2392, 0.2392, 0.2503], ["Cl", "2a", 0, 0, 0.474]], "relaxed_in": "r²SCAN+rVV10", "before_relaxation": {"source": "a calculated one from the Alexandria database", "space_group": "I4mm", "cell": {"a": 7.762, "c": 11.064}, "sites": [["Cs", "4b", 0, 0.5, 0], ["Re", "2a", 0, 0, 0.2504], ["Br", "2a", 0, 0, 0.0206], ["Br", "8c", 0.2317, 0.2317, 0.2501], ["Cl", "2a", 0, 0, 0.4654]]}}, "values": {"formation_energy_eV_per_atom": -1.347, "energy_above_hull_meV_per_atom": 3, "cohesive_energy_eV_per_atom": 3.38, "band_gap_eV": 1.79, "gap_is_direct": false, "least_direct_gap_eV": 1.93, "density_g_per_cm3": 4.98, "volume_Å3_per_atom": 32.85, "magnetic_order": "antiferromagnetic", "kind_of_order_is_decided_in_this_method": true, "net_moment_μB_per_formula_unit": 0.0, "formation_energy_with_spin_orbit_eV_per_atom": -1.338, "band_gap_with_spin_orbit_eV": 1.59, "dimensions_of_bonding": 3, "is_polar": true, "nearest_neighbours_Å": {"Re–Cl": 2.37, "Re–Br": 2.52, "Cs–Br": 3.73}, "neighbours": {"Cs": "10 Br (2 at 3.73, 4 at 3.74 and 4 at 3.75 Å) and 2 Cl at 3.74 Å [CsBr₁₀Cl₂ cuboctahedron]", "Re": "1 Cl at 2.37 Å and 5 Br at 2.52 Å [ReClBr₅ octahedron]", "Br1": "1 Re at 2.52 Å and 4 Cs at 3.73 Å", "Br2": "1 Re at 2.52 Å and 4 Cs (2 at 3.74 and 2 at 3.75 Å)", "Cl": "1 Re at 2.37 Å and 4 Cs at 3.74 Å"}, "lowest_mixture_of_other_formulas": [{"formula": "Cs2ReBr6", "space_group": "Fm-3m", "share_of_atoms": 0.833, "formation_energy_eV_per_atom": -1.277, "structure_is_by_analogy": true}, {"formula": "Cs2ReCl6", "space_group": "Fm-3m", "share_of_atoms": 0.167, "formation_energy_eV_per_atom": -1.718, "structure_is_from": "the Materials Project"}], "energy_above_that_mixture_meV_per_atom": 3}, "notes_on_the_results": {"on_the_method": {"known_error": "On compounds with a large volume per atom in our tests, it missed measured formation enthalpies by 0.06 eV per atom and volumes by 1.7% on average. Its competing phases and elements may have used any of our builds. Put on one zero, their energies agreed within 0.13 meV per atom in nine of ten, but about one magnetic run in fifty ended in another state."}}, "run_times": {"relaxation_and_ground_state": ["The learned potential PET-MAD, first guess at the structure, which DFT may not use (9 atoms): 17 s on 4 vCPUs (AMD EPYC).", "r²SCAN+rVV10 single point, 8 runs: from 5 s (9 atoms, 3×3×3 k-mesh, spin-polarised, light settings) to 34 s (18 atoms, 3×3×3 k-mesh, spin-polarised, light settings) on 4 vCPUs, summing to 2.2 min.", "r²SCAN+rVV10 single point, 3 runs (18 atoms, spin-polarised): from 12 s (32 k-points, light settings) to 28 s (64 k-points) on 16 vCPUs (Intel Xeon), summing to 53 s.", "r²SCAN+rVV10 relaxation (9 atoms, 3×3×3 k-mesh, spin-polarised, 5 steps): 27 s on 4 vCPUs (Intel Xeon).", "r²SCAN+rVV10 single point with band energies, 3 runs (18 atoms, spin-polarised): from 12 s (16 k-points, bands at 11 k-points) to 60 s (64 k-points, bands at 42 k-points) on 16 vCPUs (Intel Xeon), summing to 1.7 min.", "r²SCAN+rVV10+SOC single point with band energies, 2 runs (18 atoms, 16 k-points): 47 s (bands at 11 k-points) and 67 s (with a search for the band edges over many further k-points) on 16 vCPUs (Intel Xeon).", "Together these used 84 vCPU-minutes."]}}